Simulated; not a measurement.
{"formula": "Na3Mn4Te6", "space_group": "C2/m", "property": "relaxed structure and formation energy", "method": {"name": "r²SCAN+rVV10", "program": "dft", "known_error": "On compounds with a large volume per atom in our tests, it missed measured formation enthalpies by 0.06 eV per atom and volumes by 1.7% on average. Its competing phases and elements may have used any of our builds. Put on one zero, their energies agreed within 0.13 meV per atom in nine of ten, but about one magnetic run in fifty ended in another state."}, "notes": ["A learned potential took the relaxation's first steps, and DFT finished it. No distortion of lower symmetry was looked for, except any that an order of spins or orbitals brings, so the crystal may be unstable against one.", "The values with spin–orbit coupling rest on a further run, with no atom moved and the spins started along c. All the others leave it out.", "The hull is built from a list of measured and predicted phases of these elements, in the same method. Most of those were relaxed by a learned potential and then loosely by DFT, which in a few left the potential's cell as it was.", "In our tests the cohesive energies of 22 transition metals missed by 0.4 eV per atom on average, and a compound carries its elements' errors in proportion.", "The states at the Fermi level are averaged over about 0.1 eV.", "A label such as Na1 counts that element's sites, in the structure's order.", "The formation energy is relative to bcc Na, antiferromagnetic δ-Mn (lower in r²SCAN+rVV10 than its usual form) and trigonal Te.", "Our list of phases has no other structure of this formula, so none was compared.", "r²SCAN+rVV10 can give a metal moments that are too large, or that the real one lacks, and can choose the wrong order."], "structure": {"cell": {"a": 7.524, "b": 13.244, "c": 7.649, "beta": 90.79}, "sites": [["Na", "2a", 0, 0, 0], ["Na", "4g", 0, 0.3411, 0], ["Mn", "8j", 0.1774, 0.1614, 0.3832], ["Te", "4i", 0.3406, 0, 0.2574], ["Te", "8j", 0.1645, 0.1673, 0.7363]], "relaxed_in": "r²SCAN+rVV10", "before_relaxation": {"source": "a calculated one from the Materials Project", "space_group": "C2/m", "cell": {"a": 7.875, "b": 13.768, "c": 7.58, "beta": 91.14}, "sites": [["Na", "2a", 0, 0, 0], ["Na", "4g", 0, 0.3483, 0], ["Mn", "8j", 0.1738, 0.1603, 0.3759], ["Te", "4i", 0.3221, 0, 0.2587], ["Te", "8j", 0.1597, 0.1754, 0.7375]]}}, "values": {"formation_energy_eV_per_atom": -0.714, "energy_above_hull_meV_per_atom": 44, "cohesive_energy_eV_per_atom": 3.2, "band_gap_eV": 0.0, "states_at_fermi_level_per_eV_per_atom": 0.28, "unenhanced_sommerfeld_coefficient_mJ_per_K2_per_mol_of_atoms": 0.67, "density_g_per_cm3": 4.59, "volume_Å3_per_atom": 29.31, "magnetic_order": "antiferromagnetic", "kind_of_order_is_decided_in_this_method": true, "net_moment_μB_per_formula_unit": 0.0, "formation_energy_with_spin_orbit_eV_per_atom": -0.71, "band_gap_with_spin_orbit_eV": 0.0, "states_at_fermi_level_with_spin_orbit_per_eV_per_atom": 0.31, "dimensions_of_bonding": 3, "is_polar": false, "nearest_neighbours_Å": {"Mn–Te": 2.65, "Na–Te": 3.13}, "neighbours": {"Na1": "6 Te (2 at 3.21 and 4 at 3.25 Å) [NaTe₆ octahedron, angles 86 to 94°]", "Na2": "6 Te (2 at 3.13, 2 at 3.21 and 2 at 3.31 Å) [NaTe₆ octahedron, angles 84 to 97°]", "Mn": "4 Te at 2.65 to 2.73 Å and 2 Mn at 3.14 and 3.23 Å [MnTe₄ tetrahedron, angles 106 to 114°]", "Te1": "2 Mn at 2.65 Å (107° apart) and 3 Na (2 at 3.13 and 1 at 3.21 Å)", "Te2": "3 Mn (1 at 2.71, 1 at 2.72 and 1 at 2.73 Å) and 3 Na (1 at 3.21, 1 at 3.25 and 1 at 3.31 Å)"}, "shortest_distances_of_other_pairs_Å": {"Na–Mn": 3.83}, "lowest_mixture_of_other_formulas": [{"formula": "Na2MnTe2", "space_group": "Ibam", "share_of_atoms": 0.577, "formation_energy_eV_per_atom": -0.93, "structure_is_by_analogy": true}, {"formula": "MnTe", "space_group": "P4/nmm", "share_of_atoms": 0.308, "formation_energy_eV_per_atom": -0.568, "structure_is_from": "our own calculations"}, {"formula": "MnTe2", "space_group": "P-3m1", "share_of_atoms": 0.115, "formation_energy_eV_per_atom": -0.41, "structure_is_by_analogy": true}], "energy_above_that_mixture_meV_per_atom": 44}, "measured": ["Measured: density 3.952 g/cm³ (single crystal, X-ray density, single-crystal X-ray diffraction)."], "notes_on_the_results": {"notes": ["Through its 6 Te, each Na shares edges with 6 Na and 4 Mn, and corners with 8 Mn. Through its 4 Te, Mn shares edges with 3 Na and 2 Mn, and corners with 6 Na and 3 Mn (Mn–Te–Mn 107 to 109°).", "The MnTe in the mixture lies 12 meV per atom below its usual form, which is in space group P6_3/mmc (COD 1537607).", "The MnTe₂ in the mixture lies 5 meV per atom below a measured form, which is in space group Pa-3 (COD 1011352).", "Its electrons could fill whole bands, but these overlap the next by at least 0.87 eV."]}, "run_times": {"relaxation_and_ground_state": ["r²SCAN+rVV10 single point (13 atoms, 3×3×3 k-mesh, spin-polarised): 18 s on 4 vCPUs (AMD EPYC).", "r²SCAN+rVV10 single point, 22 runs (spin-polarised): from 17 s to 44 s (both of those: 13 atoms, 120 k-points, light settings) on 16 vCPUs (AMD EPYC), summing to 9.4 min.", "r²SCAN+rVV10 relaxation, 3 runs (spin-polarised, 6 steps): from 30 s (13 atoms, 90 k-points) to 47 s (13 atoms, 108 k-points) on 16 vCPUs (AMD EPYC), summing to 1.9 min.", "r²SCAN+rVV10 single point with band energies (13 atoms, 240 k-points, bands at 190 k-points, spin-polarised): 1.8 min on 16 vCPUs (AMD EPYC).", "r²SCAN+rVV10 single point with density of states (13 atoms, 4×4×4 k-mesh, 8×8×8 k-mesh for the density of states, spin-polarised): 49 s on 16 vCPUs (AMD EPYC).", "r²SCAN+rVV10+SOC single point with density of states (13 atoms, 4×4×4 k-mesh, 8×8×8 k-mesh for the density of states): 15 min on 16 vCPUs (AMD EPYC).", "Together these used 7.7 vCPU-hours."]}}